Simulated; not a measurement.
{"formula": "CsHoZnTe3", "space_group": "Cmcm", "property": "point defect", "of": {"defect": "Al on Zn's site"}, "method": {"name": "r²SCAN+rVV10 supercell at one k-point, searched from several starting structures in PBEsol, corrected for its size, and set against HSE06's band edges", "program": "VASP 6.6.1, with our DFT code for the band edges and the permittivity, and pydefect 0.10.1 for the correction"}, "notes": ["Charges from +1 to −1 were calculated, in a supercell of 48 atoms whose images lie 10.6 Å apart. There, at one mean-value k-point, away from Γ, VASP relaxed eleven defect structures with PBEsol, and then, with r²SCAN+rVV10, the best at each charge that the defect held. A relaxation stops, often at its first step in the second functional, once it is predicted to gain under 4 meV more in the first or 8 meV in the second, and that gain is counted. One that runs out of steps may have up to 50 meV left. The size correction (after Kumagai and Oba) uses a static permittivity of 7.1 to 13.7 by axis.", "Only the nearest neighbours are listed, so longer bonds may be left out.", "The remaining notes are on the crystal's structure and ground state.", "Ho is calculated as trivalent, with its 4f electrons held in the core, so their moment and levels are left out. Its PAW file is pslibrary's, regenerated with an added f projector that was set by agreement with VASP.", "The gap in r²SCAN+rVV10 is typically 20 to 30% too narrow, by our tests.", "With spin–orbit coupling a gap in r²SCAN+rVV10 is usually too narrow, so it needn't be nearer the real one than the gap without.", "The ground state's values with spin–orbit coupling are our DFT code's without it, plus the changes that VASP finds in r²SCAN, since our DFT code can't add it with our PAW files that hold 4f electrons in the core."], "caution": "The crystal's structure or ground state is in some doubt; see the notes after the results.", "structure": {"cell": {"a": 4.364, "b": 16.744, "c": 11.568}, "sites": [["Cs", "4c", 0, 0.2554, 0.25], ["Ho", "4a", 0, 0, 0], ["Zn", "4c", 0, 0.5402, 0.25], ["Te", "4c", 0, 0.9419, 0.25], ["Te", "8f", 0, 0.3775, 0.5562]], "relaxed_in": "r²SCAN+rVV10", "starting_structure": "a measured one from the Crystallography Open Database"}, "values": {"host_band_gap_eV": 2.07, "stable_charges": [1, -1], "transition_levels": [{"charges": "+1/-1", "above_valence_band_eV": 1.9, "below_conduction_band_eV": 0.18}], "formation_energy_with_fermi_level_at_valence_band_top_eV": {"+1": -0.88, "-1": 2.92}, "formation_energy_with_fermi_level_in_mid_gap_eV": 0.16, "growth_for_these_energies": {"favours_the_defect": "most", "chemical_potentials_from_elements_at_0_K_eV": {"Al": 0.0, "Zn": -0.13}, "in_equilibrium_with": ["elemental Al", "solid CsAlTe₂ from Alexandria", "solid CsHo₃Te₅ from the Materials Project"]}}, "ground_state": {"method": "r²SCAN+rVV10", "program": "our DFT code", "energy_above_hull_meV_per_atom": 0, "magnetic_order_without_4f_moments": "none"}, "notes_on_the_results": {"notes": ["Aligned by the mean electrostatic potential, HSE06's valence-band top lies 0.22 eV below r²SCAN+rVV10's, and its conduction-band bottom 0.15 eV above r²SCAN+rVV10's, whose gap is 1.70 eV with the supercell's settings. These values leave out spin–orbit coupling, which narrows the ground state's gap by 0.23 eV. The 4f electrons of Ho are held in the core, so any band edge, level or trapping that they would bring is left out. Unless it is said below, a deep level stays put while those edges move, so its depth changes by that edge's shift.", "The level (+1/−1) takes more than one electron at once (negative U), and there the charge 0 lies 0.12 eV higher by a hydrogen-like estimate.", "At a charge of +1, it has 4 Te at 2.61 to 2.69 Å, where Zn had 4 Te at 2.63 to 2.73 Å. At a charge of −1, it has 4 Te at 2.70 to 2.89 Å and 2 Ho at 3.07 to 3.10 Å, where Zn had 4 Te at 2.63 to 2.73 Å, and lies 0.5 Å off the site.", "With the Fermi level less than 0.88 eV above the valence-band top its energy is below zero, so it would form until it had pushed the Fermi level back.", "The remaining notes are on the crystal's structure and ground state.", "The ground state's band edges weren't searched for again with spin–orbit coupling, so its gap with that may be too wide."], "on_the_method": {"known_error": "Twenty donors' levels were 0.15 eV from measured ones on average, but the seven deeper than 0.1 eV were 0.4 off and the worst 1.4; formation energies were 0.5 eV off for Schottky and Frenkel pairs, nearly all in halides, and a like calculation of neutral oxygen vacancies was 0.8 eV off."}}, "run_times": {"this_property": ["Our DFT code, r²SCAN single point, 2 runs (12 atoms): 16 s (24 k-points) and 21 s (120 k-points) on 4 vCPUs (AMD EPYC).", "Our DFT code, r²SCAN single point with band energies (12 atoms, 24 k-points, bands at 49 k-points): 11 s on 16 vCPUs (Intel Xeon).", "Our DFT code, r²SCAN single point with band energies (12 atoms, 24 k-points, bands at 8 k-points): 17 s on 4 vCPUs (AMD EPYC).", "Our DFT code, HSE06 single point with band energies (12 atoms, 24 k-points, bands at 1 k-point): 3.4 min on 16 vCPUs (AMD EPYC).", "Our DFT code, r²SCAN single point with band energies (12 atoms, 81 k-points, bands at 4 k-points): 23 s on 4 vCPUs (AMD EPYC).", "Our DFT code, r²SCAN DFPT Γ-point phonons, permittivity and Born charges with their ground state (12 atoms, 48 k-points, 768-point k-mesh for the field's response in a reduced basis): 18 min on 16 vCPUs (AMD EPYC).", "pydefect, finite-size charge corrections, 10 runs: 2 to 3 s each on 4 vCPUs, summing to 22 s.", "Its runs, timed or not, include those on the perfect crystal, and any on an element, but not those behind its hull of competing phases."]}}